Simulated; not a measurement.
{"formula": "Ta4MoCr", "space_group": "P4/mmm", "property": "magnetic ground state among collinear orders", "method": {"name": "r²SCAN", "program": "dft", "known_error": "On metals of V to Ni other than oxides and halides in our tests, it told rightly whether a magnet has a net moment or is an antiferromagnet in 82 of 96, made strong magnets' net moments 14% too large on average, and gave moments to 13 of 22 that have no magnetic order. Its competing phases and elements may have used any of our builds. Put on one zero, their energies agreed within 0.13 meV per atom in nine of ten, but about one magnetic run in fifty ended in another state."}, "notes": ["The moments are spins alone, and a site's is that within a sphere whose radius is about 0.4 of its atom's shortest bond.", "A label such as Ta1 counts that element's sites, in the structure's order.", "The values with spin–orbit coupling rest on a further run, with no atom moved and the spins started along c. All the others leave it out.", "r²SCAN puts the magnetic metals Cr, Fe and Co too low in energy beside many of their compounds, so one that has been made can seem unstable, most of all where that element is among its competing phases.", "Plain r²SCAN's moments in the antiferromagnetic metals that we tested were about right where the measured ones are large, but 1 to 2 μB too high where those are about 2 μB or less. Plain r²SCAN also gives moments, small or large, to many metals that have no magnetic order."], "caution": "Some of these results are doubtful; see the notes after them.", "values": {"magnetic_order": "antiferromagnetic", "kind_of_order_is_decided_in_this_method": false, "net_moment_μB_per_formula_unit": 0.0, "site_moments_μB": {"Ta1": [0.09, -0.09], "Cr": [0.76, -0.76]}, "with_spin_orbit": {"sizes_of_spin_moments_μB": {"Cr": 0.74}}, "without_it_on_the_same_k_points": {"sizes_of_spin_moments_μB": {"Cr": 0.71}}, "list_of_orders": [{"order": "the ground state's order (spins opposed in none of the Cr–Cr pairs at 3.18 Å and all at 9.78 Å)", "energy_meV_per_magnetic_atom": -2.9}, {"order": "parallel spins", "energy_meV_per_magnetic_atom": 0}, {"order": "spins opposed in 1/4 of the Cr–Cr pairs at 3.18 Å and all at 9.78 Å (0.6 μB on Cr)", "energy_meV_per_magnetic_atom": 18.6}, {"order": "no moments", "energy_meV_per_magnetic_atom": 25}]}, "structure": {"cell": {"a": 3.186, "c": 9.766}, "sites": [["Ta", "2g", 0, 0, 0.3472], ["Ta", "2h", 0.5, 0.5, 0.1624], ["Mo", "1a", 0, 0, 0], ["Cr", "1d", 0.5, 0.5, 0.5]], "relaxed_in": "r²SCAN", "starting_structure": "a calculated one from the Alexandria database"}, "ground_state": {"method": "r²SCAN", "program": "dft", "energy_above_hull_meV_per_atom": 44}, "notes_on_the_results": {"notes": ["By their coarse meshes of k-points, the list's energies can be several meV off.", "The magnetic order is undecided, since the lowest states are too close to rank with confidence. One of them has a net moment of 0.6 μB per formula unit, and the values are for another. Spins are parallel out to 9.56 Å, and opposed in all of the Cr–Cr pairs at 9.77 Å and in none at 10.07 Å. The spins form alternating (001) layers, 9.8 Å apart.", "This is the lowest state found from 13 collinear starts. The list's distances and energies, per Cr, are from rougher runs with fewer k-points, on the structure relaxed from parallel spins. With the two compared states relaxed and with the full k-points, this state lies 0.9 meV per Cr below parallel spins. The list leaves out further states, from +32 up."]}}